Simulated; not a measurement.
{"formula": "ScMgB", "space_group": "P-3m1", "property": "optical response and colour of a metal", "method": {"name": "r²SCAN", "program": "dft", "known_error": "In our tests on 21 metals, its reflectance near 633 nm missed the measured one by 4 percentage points in the median, but by 19 to 28 in copper, TiN and AuAl₂, and in an earlier test by 38 in VN."}, "notes": ["The spectrum is that of independent particles, without local fields or spin–orbit coupling. The free electrons' damping isn't calculated, but taken as 0.1 eV. The transitions between bands are smeared by 0.1 eV, and their lifetimes, which would smooth peaks and dips, are left out.", "A reflectance is a flat surface's at normal incidence, and the colour is that of its mirror reflection in daylight. They and ε are means over polarisations. The film is free-standing and has that mean ε, and the sunlight is AM1.5G. The sphere is far smaller than the wavelength, and a value for a range is a mean over photon energy. The dip is the lowest clear local minimum from 390 to 750 nm, and its place is only rough.", "The lowest plasmon is taken as the first energy at which ε₁ rises through zero with an ε₂ under 2, or under 5 if that zero is sharp. The strongest peak of energy loss can lie far higher. Over 8 eV ε₁ often grazes zero, so the plasmon can be many eV wide, and another zero could have counted. Its energy hasn't been tested against measurement."], "structure": {"cell": {"a": 3.173, "c": 11.478}, "sites": [["Sc", "2c", 0, 0, 0.149], ["Mg", "2d", "1/3", "2/3", 0.3862], ["B", "2d", "1/3", "2/3", 0.0004]], "relaxed_in": "r²SCAN", "starting_structure": "a calculated one from the Alexandria database"}, "values": {"unscreened_plasma_energy_of_free_electrons_eV": 4.27, "least_unscreened_plasma_energy_over_polarisations_eV": 2.9, "polarisation_of_plasmon_and_onset": "across c", "lowest_plasmon_eV": 15.44, "interband_onset_eV": null, "reflectance_percent": {"450 nm": 60, "550 nm": 74, "633 nm": 68, "650 nm": 66}, "permittivity_at_633_nm": {"ε1": -12, "ε2": 20}, "dip_in_reflectance": {"wavelength_nm": 400, "reflectance_percent": 40}, "interband_ε2": {"0.5 eV": 41, "0.75 eV": 62, "1 eV": 47, "1.25 eV": 37, "1.5 eV": 27, "2 eV": 19, "3 eV": 5.2, "5 eV": 5.2}, "plasmonic_quality_−ε1/ε2_at_633_nm": 0.6, "colour_CIELAB": {"L*": 88, "a*": -6, "b*": 10, "C*": 12}, "sunlight_absorbed_by_an_opaque_piece_percent": 31, "daylight_through_a_10_nm_film_percent": 30, "width_of_hyperbolic_range_eV": 0.0, "absorption_of_a_small_sphere_in_water_um2_per_um3": {"400 to 700 nm": 28, "700 to 1350 nm": 3.4}, "mean_interband_ε2_from_800_to_2500_nm": 43}, "ground_state": {"method": "r²SCAN", "program": "dft", "energy_above_hull_meV_per_atom": 21, "magnetic_order": "none"}, "notes_on_the_results": {"notes": ["The free electrons' plasma energy is 4.27 eV (4.8 across c and 2.9 along c). The plasmon is given for light polarised across c, where the crystal conducts best. That polarisation's ε₁ first rises through zero at 7.05 eV, but with an ε₂ of 2.3 that is too damped to count as a plasmon. With such a loss a zero counts only if its width is under a fifth of its energy, and this one's width is 6.21 eV. The lowest zero that is sharp, or has little loss, is the plasmon at 15.44 eV.", "Up to 8 eV, the mean ε₂ of the transitions between bands has local peaks of 63 at 0.8 eV, 7.6 at 3.3 eV and 2.6 at 7.2 eV. For light polarised across c, the ε₂ of the transitions between bands is already over 1 at 0.3 eV, the lowest energy that is looked at, so no onset is given. A clear window, in which it stays under 1 just above the plasmon, is looked for only where the plasmon lies under 5 eV.", "Between 0.5 and 5 eV, a small sphere of it in water absorbs with its most prominent peak at 2.96 eV, where its cross-section for each volume is 60 μm² per μm³ and ε is −3.4 + 5.1i. By 5 eV that cross-section has risen further, to 92. The sphere's plasmon needs ε₁ near −3.5 and a small ε₂.", "From 0.54 eV to 1.48 eV, ε₁ is negative for one polarisation and positive for another, and that is the widest of several such stretches. But to count as hyperbolic it has to be larger in size than ε₂ in both, and no such range is 0.05 eV wide. Within that stretch it comes nearest at 0.97 eV, where ε is −43 + 59i across c and 27 + 36i along c."]}, "run_times": {"this_property": ["r²SCAN single point with independent-particle optics (6 atoms, 784 k-points, 66 bands, k·p interpolation between the k-points): 43 s on 4 vCPUs (AMD EPYC)."]}}